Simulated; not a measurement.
{"formula": "C14H14B2CuN2O8S4", "space_group": "P-1", "property": "magnetic ground state among collinear orders", "method": {"name": "r²SCAN+rVV10", "program": "dft", "known_error": "On insulators without a U in our tests, it told rightly whether a magnet has a net moment or is an antiferromagnet in 124 of 135, missed measured ordered moments by 0.4 μB on average, and gave an order to 9 of 22 that really have none. Its competing phases and elements may have used any of our builds. Put on one zero, their energies agreed within 0.13 meV per atom in nine of ten, but about one magnetic run in fifty ended in another state."}, "notes": ["The moments are spins alone, and a site's is that within a sphere whose radius is about 0.4 of its atom's shortest bond.", "A label such as S1 counts that element's sites, in the structure's order.", "Without a U, the gap in r²SCAN+rVV10 of a compound with moments on an open d shell can be several times too narrow."], "caution": "Some of these results are doubtful; see the notes after them.", "structure": {"cell": {"a": 3.738, "b": 9.873, "c": 13.408, "alpha": 100.13, "beta": 95.85, "gamma": 95.56}, "sites": [["N", "2i", 0.0398, 0.416, 0.7394], ["H", "2i", 0.1518, 0.6466, 0.1346], ["H", "2i", 0.1095, 0.8869, 0.6697], ["H", "2i", 0.1605, 0.5077, 0.786], ["H", "2i", 0.2284, 0.4741, 0.6121], ["H", "2i", 0.2738, 0.328, 0.362], ["H", "2i", 0.3712, 0.9295, 0.4226], ["H", "2i", 0.4324, 0.8775, 0.2375], ["Cu", "1a", 0, 0, 0], ["B", "2i", -0.0057, 0.2431, 0.4611], ["C", "2i", 0.068, 0.7322, 0.4229], ["C", "2i", 0.0779, 0.3921, 0.6397], ["C", "2i", 0.1386, 0.6768, 0.2157], ["C", "2i", 0.2539, 0.8302, 0.3774], ["C", "2i", 0.2903, 0.8026, 0.2738], ["C", "2i", 0.363, 0.2533, 0.1744], ["C", "2i", 0.5083, 0.2865, 0.0766], ["O", "2i", 0.1662, 0.8776, 0.5996], ["O", "2i", 0.2117, 0.3434, 0.4325], ["O", "2i", 0.2789, 0.6079, 0.9141], ["O", "2i", 0.4528, 0.3417, 0.2527], ["S", "2i", 0.0966, 0.1008, 0.1699], ["S", "2i", 0.3723, 0.1747, 0.9628]], "relaxed_in": "r²SCAN+rVV10", "starting_structure": "a measured one from the Crystallography Open Database"}, "values": {"magnetic_order": "ferromagnetic", "kind_of_order_is_decided_in_this_method": false, "net_moment_μB_per_formula_unit": 1.0, "magnetisation_T": 0.024, "site_moments_μB": {"Cu": 0.42, "S1": 0.05, "S2": 0.05}, "list_of_orders": [{"order": "spins opposed in none of the Cu–Cu pairs at 3.74 Å, all at 9.87 Å and all at 13.41 Å", "energy_meV_per_magnetic_atom": 0.0}, {"order": "spins opposed in none of the Cu–Cu pairs at 3.74 Å, all at 9.87 Å and none at 13.41 Å", "energy_meV_per_magnetic_atom": 0.0}, {"order": "parallel spins", "energy_meV_per_magnetic_atom": 0}, {"order": "spins opposed in none of the Cu–Cu pairs at 3.74 Å, none at 9.87 Å and all at 13.41 Å", "energy_meV_per_magnetic_atom": 0.0}, {"order": "spins opposed in all of the Cu–Cu pairs at 3.74 Å, none at 9.87 Å and none at 13.41 Å", "energy_meV_per_magnetic_atom": 0.1}]}, "ground_state": {"method": "r²SCAN+rVV10", "program": "dft", "energy_above_hull_meV_per_atom": 224}, "notes_on_the_results": {"notes": ["By their coarse meshes of k-points, the list's energies can be several meV off.", "The lowest orders that were compared lie within 1 meV per magnetic atom of each other, so in this method the crystal would order only below about 10 K, if at all, unless other pairs of spins couple more strongly.", "Its volume ends 6% smaller than in the measured structure from which it began. The calculation leaves out thermal and zero-point expansion.", "The magnetic order is undecided, since the lowest states are too close to rank with confidence. One of them has opposed spins and no net moment, and the values are for another.", "This is the lowest state found from nine collinear starts. The list's distances and energies, per Cu, are from rougher runs with fewer k-points, on the structure relaxed from parallel spins. With the full k-points, and relaxed only where that promised a gain, the best other state lies within 0.1 meV per Cu of it. The list leaves out further states, from +0.1 up."]}}